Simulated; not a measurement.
{"material": "amorphous SiO₂/largely crystalline HfO₂ with an oxide layer of 50% Tc and 50% Y, at 3.6×10¹⁴ cations/cm²", "family": "thinner and thicker dipole layers between amorphous silica and largely crystalline hafnia", "design": {"dopant": "Tc", "codopant": "Y", "share": 50, "cations": 4}, "added_cations_1e14_per_cm2": {"Tc": 1.81, "Y": 1.81}, "method": "Learned potentials made this structure. NEP89 quenched the two films, and PET-MAD relaxed them, and then, with every mass set to 25 u, melted the middle of the stack at 5000 K, held it at 3200 K for 4.5 ps, cooled it to 1400 K in 9 ps and then to 100 K, and relaxed it. r²SCAN at 500 eV (PAW, Γ point, dipole correction) then relaxed it for up to 12 steps, towards 0.12 eV/Å. Atoms tagged 0 stayed where the potentials put them, and those tagged 2 moved as one body. The undoped stacks' and crystalline oxides' values were calculated beforehand in the DFT code, with the same PAW files. A threshold shift is the vacuum step of a blank, which is the same stack with a layer of HfO₂, less this stack's. In trials with Tc alone, at eight cations a cell, no chain of bonds joined the silica to the hafnia in 8 of 11 cells. The shift of such a cell is that of two separate faces with the oxide between them, and not of a bonded gate stack. The blank's layer has as many cations as this one. What HSE06 adds to the blank is taken from a blank with eight. No cell was tested for whether bonds still join the silica to the hafnia.", "check_against_measurements": "At this dose the method failed its check. With La, Al and Y, mean shifts from the blank were 0.165 V off, where predicting no shift gives 0.166, though the three came out in the measured order. From the stack with no layer, which wasn't the check's zero, they were 0.05 V off. The measured values were interpolated or scaled from other doses, and the other elements and quantities are unchecked at this one. No measured shift was compared for Tc. Measured with Y alone, in other stacks: −0.14 V for 0.1 nm of its oxide, and −0.22 V for 0.7 nm (Zheng et al., IEEE Transactions on Electron Devices, 2022).", "limits": "There is no silicon channel, gate metal or fixed charge, and the layer was put at the interface by hand. The potentials have no explicit long-range electrostatics. PET-MAD's energies favour large dipoles more than r²SCAN's do, so it probably exaggerates differences between layers. The slab's free faces can set its gap. The melt's height is fixed by an assumed volume for each oxide, which the added thickness mostly repeats.", "note": "This is one small glass. Its step scatters from glass to glass by 0.6 to 1.2 V, depending on the layer, so only the mean of many is a prediction. A state's shares are as the DFT code divides it among the atoms, and another division would give other shares.", "zero_of_the_shifts": "The blank only adds HfO₂ to HfO₂, which should shift nothing, yet its vacuum step lies 0.21 ± 0.05 V from that of the stack with no layer, for an unknown cause. So the zero of these shifts is unsure by about that much, and those from the blank were mostly more negative than the measured ones.", "threshold_shift_of_all_cells_V": {"mean": -0.266, "standard_error": 0.083, "cells": 114, "mean_from_the_stack_with_no_layer": -0.044}, "r2SCAN": {"vacuum_step_hafnia_less_silica_eV": -0.053, "slab_gap_eV": 0.59, "highest_filled_state_shares": {"O": 0.95, "Si": 0.0, "Hf": 0.05, "Y": 0.0, "Tc": 0.0}, "lowest_empty_state_shares": {"O": 0.5, "Si": 0.01, "Hf": 0.01, "Y": 0.01, "Tc": 0.48}, "threshold_shift_V": -1.349, "largest_force_left_eV_per_angstrom": 0.102, "dopants": {"Tc": {"effective_coordination_number": 3.79, "oxygen_bond_angstrom": 1.717, "share_of_its_oxygens_on_Si": 0.12, "share_of_its_oxygens_on_Hf": 0.38}, "Y": {"effective_coordination_number": 5.18, "oxygen_bond_angstrom": 2.231, "share_of_its_oxygens_on_Si": 0.4, "share_of_its_oxygens_on_Hf": 0.5}}, "Si_O_Si_bridges": 45, "oxygens_on_one_Si": 6, "O_O_bonds": 0}, "structure_from_the_learned_potentials": {"cell_angstrom": [10.5, 10.5, 29.0], "elements": "O O O Si O Si Si Si Si O O O Si O O Si O O Si O Si O O Si O Si O Si O Si O O O O O Si O O Si O Si O O O O O O Si O O O O O O O Si O Si Si Si Si O Si O O O O O Si O O O O Hf O Hf Hf O O O O O O O O O Hf Hf O O O Hf O Hf O O O O Hf O Hf O O O Hf O Hf Hf O O O O Hf Hf Hf O Hf Hf O Hf O O O Hf Hf Hf O O O Hf O Hf O O O O O O O O Hf O O O O O Y Tc O O Y O O O O O Tc O", "tags": "10100111100101111100001100001000111111010101001000010001111010110101010022122122122221112121112222212211211121221221111211112212122111212111122211111111111111", "positions_angstrom": [[2.714, 5.344, 10.488], [8.64, 5.703, 7.709], [1.848, 9.719, 9.266], [5.654, 4.928, 6.899], [6.681, 10.021, 9.008], [6.29, 1.06, 9.212], [10.422, 5.702, 13.184], [2.321, 6.465, 11.637], [1.59, 4.791, 9.448], [6.353, 4.644, 8.345], [8.553, 8.902, 7.59], [6.663, 6.296, 11.597], [1.719, 0.686, 8.69], [7.496, 1.173, 12.229], [10.453, 6.692, 14.476], [8.526, 1.132, 10.935], [5.126, 0.869, 10.292], [8.916, 5.535, 12.589], [2.967, 1.622, 6.121], [2.766, 3.223, 5.81], [8.082, 9.222, 9.088], [2.188, 3.916, 8.178], [7.814, 7.92, 10.021], [0.903, 2.435, 11.109], [8.873, 7.211, 5.562], [7.969, 4.474, 8.556], [9.904, 9.843, 5.55], [2.728, 4.519, 6.763], [0.745, 6.387, 11.972], [0.227, 0.651, 6.091], [0.451, 7.987, 6.931], [4.494, 1.259, 5.627], [7.032, 3.77, 12.21], [8.924, 10.222, 10.16], [8.291, 4.676, 10.116], [2.821, 8.477, 9.444], [1.615, 1.614, 9.95], [7.981, 8.24, 12.778], [8.563, 2.838, 6.168], [2.078, 2.246, 12.31], [8.208, 5.837, 6.138], [7.559, 1.874, 9.824], [2.876, 1.287, 7.715], [4.911, 2.336, 12.231], [8.455, 3.114, 7.782], [5.592, 3.574, 6.034], [3.229, 6.437, 12.947], [9.53, 8.482, 6.377], [0.432, 0.506, 7.706], [6.58, 5.996, 6.091], [1.726, 0.815, 5.428], [2.43, 7.862, 10.856], [4.114, 5.325, 7.025], [0.811, 6.047, 8.717], [7.326, 1.817, 5.752], [7.028, 7.857, 11.437], [3.677, 10.466, 12.072], [3.586, 1.5, 12.655], [4.742, 9.933, 10.938], [1.43, 6.865, 7.465], [6.466, 2.378, 12.774], [1.761, 5.754, 6.314], [7.753, 5.051, 11.609], [0.651, 3.881, 10.423], [8.563, 4.352, 5.482], [5.87, 8.978, 11.653], [5.712, 1.647, 7.866], [4.306, 9.031, 9.674], [5.797, 2.002, 6.295], [9.922, 1.827, 11.427], [2.737, 7.598, 8.096], [9.898, 2.016, 5.787], [8.168, 2.921, 21.758], [9.642, 9.92, 23.143], [7.219, 10.23, 14.673], [9.644, 2.92, 23.143], [1.805, 8.169, 22.04], [1.674, 8.202, 19.911], [0.438, 4.668, 23.51], [2.918, 6.42, 21.755], [1.583, 4.813, 19.936], [5.639, 6.422, 21.561], [8.497, 1.171, 23.571], [3.246, 4.67, 23.569], [8.166, 6.423, 21.759], [8.986, 3.111, 17.719], [5.653, 2.84, 19.297], [2.781, 8.029, 18.231], [0.437, 8.17, 23.513], [2.038, 9.98, 18.008], [5.638, 9.92, 21.562], [5.959, 9.979, 19.33], [9.455, 4.5, 19.809], [10.402, 6.172, 19.539], [0.391, 2.919, 21.555], [5.686, 1.169, 23.518], [2.92, 2.92, 21.754], [8.497, 8.172, 23.572], [4.392, 2.919, 23.145], [3.669, 3.252, 19.111], [7.055, 1.171, 22.047], [3.244, 1.171, 23.568], [6.38, 4.666, 19.814], [1.365, 6.438, 18.066], [7.056, 4.671, 22.045], [9.546, 0.818, 19.29], [0.302, 7.157, 16.382], [0.268, 9.765, 19.312], [0.389, 9.919, 21.556], [2.405, 7.64, 16.158], [0.389, 6.42, 21.556], [8.498, 4.672, 23.57], [5.632, 6.508, 19.271], [7.053, 8.171, 22.048], [1.807, 4.668, 22.04], [6.805, 1.268, 19.944], [2.433, 4.549, 18.198], [4.905, 2.806, 15.681], [3.921, 4.463, 15.163], [4.389, 9.919, 23.146], [10.202, 8.821, 17.348], [1.084, 2.882, 18.13], [3.891, 6.034, 18.237], [10.25, 2.638, 19.587], [1.806, 1.17, 22.039], [9.642, 6.42, 23.142], [9.432, 6.28, 17.596], [5.686, 4.669, 23.515], [9.526, 8.084, 19.67], [4.389, 6.418, 23.145], [5.641, 2.919, 21.561], [8.198, 8.039, 18.078], [1.516, 1.156, 19.965], [7.15, 9.701, 17.813], [3.244, 8.17, 23.567], [6.712, 6.749, 17.709], [0.437, 1.171, 23.51], [4.565, 0.841, 18.737], [5.885, 3.034, 17.324], [4.542, 8.445, 18.996], [2.713, 1.386, 18.326], [2.917, 9.92, 21.755], [8.166, 9.921, 21.759], [5.685, 8.17, 23.52], [3.067, 2.431, 16.609], [10.456, 2.281, 15.525], [1.936, 3.163, 14.66], [9.857, 3.675, 16.359], [0.587, 4.282, 13.509], [8.287, 7.922, 15.655], [3.843, 6.604, 14.902], [6.356, 2.392, 14.371], [3.546, 1.63, 14.26], [8.718, 4.375, 15.366], [5.721, 7.889, 14.608], [0.918, 4.672, 16.307], [7.298, 8.589, 14.438], [6.915, 8.114, 19.91]]}, "structure_after_r2SCAN": {"cell_angstrom": [10.5, 10.5, 29.0], "elements": "O O O Si O Si Si Si Si O O O Si O O Si O O Si O Si O O Si O Si O Si O Si O O O O O Si O O Si O Si O O O O O O Si O O O O O O O Si O Si Si Si Si O Si O O O O O Si O O O O Hf O Hf Hf O O O O O O O O O Hf Hf O O O Hf O Hf O O O O Hf O Hf O O O Hf O Hf Hf O O O O Hf Hf Hf O Hf Hf O Hf O O O Hf Hf Hf O O O Hf O Hf O O O O O O O O Hf O O O O O Y Tc O O Y O O O O O Tc O", "tags": "10100111100101111100001100001000111111010101001000010001111010110101010022122122122221112121112222212211211121221221111211112212122111212111122211111111111111", "positions_angstrom": [[2.687, 5.303, 10.488], [8.64, 5.703, 7.709], [1.993, 9.753, 9.287], [5.654, 4.928, 6.899], [6.681, 10.021, 9.008], [6.23, 1.036, 9.221], [10.346, 5.345, 13.104], [2.228, 6.39, 11.645], [1.566, 4.768, 9.441], [6.353, 4.644, 8.345], [8.553, 8.902, 7.59], [6.622, 6.213, 11.516], [1.719, 0.686, 8.69], [7.426, 1.095, 12.245], [10.333, 6.171, 14.486], [8.461, 1.11, 10.952], [5.016, 0.741, 10.224], [8.814, 5.283, 12.575], [2.967, 1.622, 6.121], [2.766, 3.223, 5.81], [8.082, 9.222, 9.088], [2.188, 3.916, 8.178], [7.847, 7.904, 10.016], [0.823, 2.429, 11.142], [8.873, 7.211, 5.562], [7.969, 4.474, 8.556], [9.904, 9.843, 5.55], [2.728, 4.519, 6.763], [0.665, 6.207, 12.0], [0.227, 0.651, 6.091], [0.451, 7.987, 6.931], [4.494, 1.259, 5.627], [6.819, 3.67, 12.181], [8.907, 10.226, 10.154], [8.251, 4.576, 10.121], [2.806, 8.407, 9.483], [1.476, 1.615, 9.924], [7.932, 8.032, 12.831], [8.563, 2.838, 6.168], [2.026, 2.026, 12.281], [8.208, 5.837, 6.138], [7.47, 1.858, 9.864], [2.876, 1.287, 7.715], [4.797, 2.14, 12.235], [8.455, 3.114, 7.782], [5.592, 3.574, 6.034], [3.146, 6.346, 12.947], [9.53, 8.482, 6.377], [0.432, 0.506, 7.706], [6.58, 5.996, 6.091], [1.726, 0.815, 5.428], [2.24, 7.789, 10.837], [4.114, 5.325, 7.025], [0.811, 6.047, 8.717], [7.326, 1.817, 5.752], [7.043, 7.764, 11.411], [3.645, 10.248, 12.029], [3.497, 1.262, 12.624], [4.757, 9.796, 10.921], [1.43, 6.865, 7.465], [6.345, 2.251, 12.79], [1.761, 5.754, 6.314], [7.631, 4.905, 11.587], [0.609, 3.86, 10.39], [8.563, 4.352, 5.482], [5.953, 8.946, 11.654], [5.712, 1.647, 7.866], [4.343, 8.76, 9.765], [5.797, 2.002, 6.295], [9.83, 1.835, 11.436], [2.737, 7.598, 8.096], [9.898, 2.016, 5.787], [7.815, 2.125, 21.73], [9.289, 9.124, 23.115], [7.05, 9.839, 14.851], [9.29, 2.124, 23.115], [1.451, 7.374, 22.012], [1.334, 7.441, 19.905], [0.084, 3.872, 23.482], [2.564, 5.624, 21.727], [1.2, 3.958, 19.886], [5.285, 5.626, 21.533], [8.143, 0.375, 23.543], [2.892, 3.874, 23.541], [7.813, 5.627, 21.731], [8.671, 2.278, 17.568], [5.293, 2.06, 19.305], [2.483, 7.282, 18.287], [0.084, 7.374, 23.485], [1.754, 9.228, 18.0], [5.284, 9.124, 21.534], [5.623, 9.213, 19.295], [9.089, 3.73, 19.706], [10.074, 5.393, 19.522], [0.038, 2.123, 21.527], [5.332, 0.374, 23.49], [2.566, 2.124, 21.726], [8.144, 7.376, 23.544], [4.038, 2.123, 23.117], [3.306, 2.444, 19.126], [6.702, 0.375, 22.019], [2.891, 0.375, 23.54], [6.054, 3.877, 19.806], [1.072, 5.686, 18.083], [6.703, 3.875, 22.017], [9.243, 0.079, 19.272], [0.073, 6.468, 16.423], [-0.05, 9.019, 19.29], [0.035, 9.123, 21.528], [2.18, 6.97, 16.215], [0.036, 5.624, 21.528], [8.145, 3.877, 23.542], [5.33, 5.712, 19.254], [6.7, 7.375, 22.02], [1.454, 3.872, 22.012], [6.452, 0.482, 19.91], [2.141, 3.783, 18.151], [4.656, 2.385, 15.677], [3.648, 4.034, 15.13], [4.035, 9.124, 23.118], [9.908, 8.111, 17.35], [0.709, 2.135, 17.988], [3.583, 5.251, 18.277], [9.954, 1.906, 19.54], [1.452, 0.374, 22.011], [9.289, 5.624, 23.114], [9.135, 5.565, 17.534], [5.333, 3.873, 23.487], [9.205, 7.313, 19.64], [4.036, 5.623, 23.117], [5.288, 2.123, 21.533], [7.859, 7.268, 18.065], [1.225, 0.426, 19.895], [6.794, 8.911, 17.756], [2.891, 7.374, 23.539], [6.379, 5.976, 17.649], [0.084, 0.375, 23.482], [4.244, 0.066, 18.623], [5.568, 2.401, 17.354], [4.24, 7.662, 19.022], [2.392, 0.666, 18.247], [2.563, 9.124, 21.727], [7.812, 9.125, 21.73], [5.332, 7.374, 23.492], [2.794, 1.979, 16.605], [10.236, 1.703, 15.318], [1.703, 2.724, 14.619], [9.609, 2.972, 16.325], [0.509, 3.882, 13.235], [8.047, 7.413, 15.617], [3.693, 6.173, 14.932], [6.201, 2.207, 14.38], [3.415, 1.257, 14.235], [8.528, 3.794, 15.36], [5.553, 7.539, 14.487], [0.662, 4.031, 16.255], [7.129, 8.229, 14.454], [6.607, 7.326, 19.865]]}, "run_times": ["melt and quench of 2 cells with the learned potential PET-MAD, 64 runs (158 atoms): 2,080 to 5,128 s each on 4 vCPUs (AMD EPYC, Intel Xeon).", "r²SCAN relaxation, 128 runs (158 atoms): 125 to 677 s each on 16 vCPUs (AMD EPYC, Intel Xeon).", "HSE06 single point, 3 runs (158 atoms): 720 to 1,061 s each on 16 vCPUs (AMD EPYC)."]}